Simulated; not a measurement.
{"formula": "Ba8P3NBr4", "space_group": "R-3m", "property": "electric field gradients and quadrupole couplings", "method": {"name": "r²SCAN+rVV10", "program": "dft", "known_error": "In our tests on 74 crystals, 83 quadrupole couplings of various elements lay typically 10% from the measured ones, and within 25% four times in five, though small ones can be far off."}, "notes": ["The gradients are for atoms at rest. Vzz is the tensor's principal value of largest size. A coupling is the size of eQVzz/h, for the isotope's tabulated quadrupole moment Q (Stone, IAEA, INDC(NDS)-0833, 2021). A site's number counts its element's sites in the structure's order.", "The remaining notes are on the crystal's structure and ground state.", "The gap in r²SCAN+rVV10 is typically 20 to 30% too narrow, by our tests."], "values": {"sites": {"Ba1": {"Vzz_1e21_V_per_m2": 2.33, "asymmetry": 0.0, "isotope": "137Ba", "quadrupole_coupling_size_MHz": 13.3, "highest_NQR_line_MHz": 6.64}, "Ba2": {"Vzz_1e21_V_per_m2": 3.18, "asymmetry": 0.56, "isotope": "137Ba", "quadrupole_coupling_size_MHz": 18.2, "highest_NQR_line_MHz": 9.55}, "P": {"Vzz_1e21_V_per_m2": 1.26, "asymmetry": 0.63}, "N": {"Vzz_1e21_V_per_m2": 0.64, "asymmetry": 0.0, "isotope": "14N", "quadrupole_coupling_size_MHz": 0.318, "highest_NQR_line_MHz": 0.239}, "Br1": {"Vzz_1e21_V_per_m2": -1.76, "asymmetry": 0.0, "Vzz_axis": "along c", "isotope": "79Br", "quadrupole_coupling_size_MHz": 13.1, "highest_NQR_line_MHz": 6.55}, "Br2": {"Vzz_1e21_V_per_m2": 2.35, "asymmetry": 0.69, "Vzz_axis": "at 75° to its shortest bond (to Ba)", "isotope": "79Br", "quadrupole_coupling_size_MHz": 17.5, "highest_NQR_line_MHz": 9.43}}}, "structure": {"cell": {"a": 9.076, "c": 23.511}, "sites": [["Ba", "6c", 0, 0, 0.2388], ["Ba", "18h", 0.1553, 0.8447, 0.5677], ["P", "9d", 0.5, 0, 0.5], ["N", "3b", 0, 0, 0.5], ["Br", "3a", 0, 0, 0], ["Br", "9e", 0.5, 0, 0]], "relaxed_in": "r²SCAN+rVV10", "starting_structure": "a calculated one from the Alexandria database"}, "ground_state": {"method": "r²SCAN+rVV10", "program": "dft", "energy_above_hull_meV_per_atom": 36, "magnetic_order": "none"}, "notes_on_the_results": {"notes": ["By Löwdin's projections, Br1's p orbital along the axis of Vzz holds 1.82 electrons, and the two across it 1.83 each on average; Br2's p orbital along the axis of Vzz holds 1.79 electrons, and the two across it 1.81 each on average. These counts move charge from anions to cations, so they compare only between sites with like neighbours, and to about 0.03 electron. In our tests an imbalance of under 0.2 electron followed the gradient poorly."]}, "run_times": {"this_property": ["r²SCAN+rVV10 single point with electric field gradients (16 atoms, 4×4×4 k-mesh): 46 s on 4 vCPUs (Intel Xeon).", "r²SCAN+rVV10 single point (16 atoms, 4×4×4 k-mesh): 45 s on 4 vCPUs (Intel Xeon).", "Together these used 6.1 vCPU-minutes."]}}